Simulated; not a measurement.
{"series": "A molecule breaks one of a surface atom's bonds (the proton's relay: none; the surface: Si(111), with one H on each top Si atom; the site: 1; the bond: to H; the atom's end groups: H; the atom's bonds to the solid: 3)", "what_changes": "the etchant", "about": "These values are gathered from the members' own records, and the series may have further members that aren't given here. A pair of members is compared in the methods that have both. The methods disagree on it if two put it in opposite orders, each by more than any stated margin, and it's otherwise too close to tell if one is within that margin. Signs are counted likewise. A percentage is null where the mean size is within the margin. Agreement between methods doesn't show that they're right.", "quantities": [{"quantity": "the barrier from the lowest earlier minimum on the surface to the saddle, in eV", "methods_and_checks": [{"for": ["Br₂", "H₂O₂"], "about": "Plane-wave PAW DFT on slabs in the DFT code, with no zero-point terms. A learned potential proposed the structures, r²SCAN+rVV10 converged them, and any other method is a single point on those. Where 17 saddles from the same search were set against experiments, mostly for small molecules on silicon and metals, r²SCAN+rVV10's energy from the gas was off by 0.38 eV on average (70% of their mean size), and too low in 16. Against seven measured activation energies of eliminations from silanes, halodisilanes and germanes in the gas, r²SCAN+rVV10 with zero-point terms was off by 0.18 eV on average (8%), and missed our mark on the changes between like reactions (0.28 eV off, or about 100% of their mean size). On those molecules ωB97M-V (7%) and CCSD(T) (5%) met our marks. The highest step of one atom's removal didn't predict the measured activation energies of eight whole etches of Si and SiO₂, and missed our mark. Three of those, all by halogens or their atoms, had a stage for which no path to a stable product was found, and the other five were off by 0.8 eV on average (about 80%). RPBE has no dispersion term, so can put a state that dispersion binds, as it does a large adsorbed molecule, far too high. The methods' agreement is therefore also counted without it."}, {"for": ["Cl₂", "F₂", "HBr", "HCl", "HF", "H₂O", "MeOH"], "about": "Plane-wave PAW DFT on slabs in the DFT code, with no zero-point terms. A learned potential proposed the structures, r²SCAN+rVV10 converged them, and any other method is a single point on those. Where 17 saddles from the same search were set against experiments, mostly for small molecules on silicon and metals, r²SCAN+rVV10's energy from the gas was off by 0.38 eV on average (70% of their mean size), and too low in 16. Against seven measured activation energies of eliminations from silanes, halodisilanes and germanes in the gas, r²SCAN+rVV10 with zero-point terms was off by 0.18 eV on average (8%), and missed our mark on the changes between like reactions (0.28 eV off, or about 100% of their mean size). On those molecules ωB97M-V (7%) and CCSD(T) (5%) met our marks. The highest step of one atom's removal didn't predict the measured activation energies of eight whole etches of Si and SiO₂, and missed our mark. Three of those, all by halogens or their atoms, had a stage for which no path to a stable product was found, and the other five were off by 0.8 eV on average (about 80%). RPBE has no dispersion term, so can put a state that dispersion binds, as it does a large adsorbed molecule, far too high. The methods' agreement is therefore also counted without it. A value “on a cluster” is a hybrid's on the slab, corrected to the named method on a cluster that is cut from it, and so isn't independent of that hybrid's."}], "members": [{"member": "Br₂", "note": "Only a part of the step has a saddle."}, {"member": "Cl₂", "note": "Its own record lists a doubt.", "r²SCAN+rVV10": 0.38, "CCSD(T) on a cluster": 0.76, "HSE06-D3(BJ)": 0.51, "rev-vdW-DF2": 0.35, "RPBE": 0.44, "ωB97M-V on a cluster": 0.78}, {"member": "F₂", "note": "A path with no barrier was found. A search for the etchant's first reaction there has a record of its own. Its path was found by leading the etchant in along one line, and a free one may react elsewhere first. Its molecule's second half binds only later, and may well land elsewhere."}, {"member": "HBr", "r²SCAN+rVV10": 1.19, "CCSD(T) on a cluster": 1.48, "HSE06-D3(BJ)": 1.24, "rev-vdW-DF2": 1.14, "RPBE": 1.41, "ωB97M-V": 1.4}, {"member": "HCl", "r²SCAN+rVV10": 1.32, "CCSD(T) on a cluster": 1.62, "HSE06-D3(BJ)": 1.39, "rev-vdW-DF2": 1.25, "RPBE": 1.52, "ωB97M-V": 1.52}, {"member": "HF", "r²SCAN+rVV10": 1.33, "CCSD(T) on a cluster": 1.65, "HSE06-D3(BJ)": 1.49, "rev-vdW-DF2": 1.26, "RPBE": 1.44, "ωB97M-V": 1.5}, {"member": "H₂O", "r²SCAN+rVV10": 1.49, "CCSD(T) on a cluster": 1.79, "HSE06-D3(BJ)": 1.6, "rev-vdW-DF2": 1.46, "RPBE": 1.72, "ωB97M-V": 1.67}, {"member": "H₂O₂", "note": "No path was found. A search for the etchant's first reaction there has a record of its own."}, {"member": "MeOH", "r²SCAN+rVV10": 1.46, "CCSD(T) on a cluster": 1.7, "HSE06-D3(BJ)": 1.53, "rev-vdW-DF2": 1.4, "RPBE": 1.69, "ωB97M-V": 1.63}], "agreement": {"margin": 0.03, "all methods but CCSD(T) on a cluster and RPBE and ωB97M-V on a cluster": {"on_each_member's_sign": {"agree": 6, "disagree": 0}, "on_each_pair's_order": {"agree": 13, "disagree": 0, "too_close_to_tell": 2}}, "all methods": {"on_each_member's_sign": {"agree": 6, "disagree": 0}, "on_each_pair's_order": {"agree": 12, "disagree": 1, "too_close_to_tell": 2}}, "HSE06-D3(BJ) against r²SCAN+rVV10": {"on_each_member's_sign": {"agree": 6, "disagree": 0}, "on_each_pair's_order": {"agree": 13, "disagree": 0, "too_close_to_tell": 2}, "mean_difference": 0.0983, "mean_absolute_difference_as_percent_of_the_mean_size": 8.2, "mean_absolute_difference_in_changes_between_members_as_percent_of_their_mean_size": 12.1}, "rev-vdW-DF2 against r²SCAN+rVV10": {"on_each_member's_sign": {"agree": 6, "disagree": 0}, "on_each_pair's_order": {"agree": 13, "disagree": 0, "too_close_to_tell": 2}, "mean_difference": -0.0517, "mean_absolute_difference_as_percent_of_the_mean_size": 4.3, "mean_absolute_difference_in_changes_between_members_as_percent_of_their_mean_size": 5.2}, "ωB97M-V against r²SCAN+rVV10": {"on_each_member's_sign": {"agree": 5, "disagree": 0}, "on_each_pair's_order": {"agree": 8, "disagree": 0, "too_close_to_tell": 2}, "mean_difference": 0.186, "mean_absolute_difference_as_percent_of_the_mean_size": 13.7, "mean_absolute_difference_in_changes_between_members_as_percent_of_their_mean_size": 14.9}, "CCSD(T) on a cluster against r²SCAN+rVV10": {"on_each_member's_sign": {"agree": 6, "disagree": 0}, "on_each_pair's_order": {"agree": 13, "disagree": 0, "too_close_to_tell": 2}, "mean_difference": 0.305, "mean_absolute_difference_as_percent_of_the_mean_size": 25.5, "mean_absolute_difference_in_changes_between_members_as_percent_of_their_mean_size": 12.4}, "RPBE against r²SCAN+rVV10": {"on_each_member's_sign": {"agree": 6, "disagree": 0}, "on_each_pair's_order": {"agree": 12, "disagree": 0, "too_close_to_tell": 3}, "mean_difference": 0.175, "mean_absolute_difference_as_percent_of_the_mean_size": 14.6, "mean_absolute_difference_in_changes_between_members_as_percent_of_their_mean_size": 19.3}}}, {"quantity": "the largest rise on the whole way from the reactants to the products, any desorption included, in eV", "methods_and_checks": [{"for": ["Br₂", "H₂O₂"], "about": "Plane-wave PAW DFT on slabs in the DFT code, with no zero-point terms. A learned potential proposed the structures, r²SCAN+rVV10 converged them, and any other method is a single point on those. Where 17 saddles from the same search were set against experiments, mostly for small molecules on silicon and metals, r²SCAN+rVV10's energy from the gas was off by 0.38 eV on average (70% of their mean size), and too low in 16. Against seven measured activation energies of eliminations from silanes, halodisilanes and germanes in the gas, r²SCAN+rVV10 with zero-point terms was off by 0.18 eV on average (8%), and missed our mark on the changes between like reactions (0.28 eV off, or about 100% of their mean size). On those molecules ωB97M-V (7%) and CCSD(T) (5%) met our marks. The highest step of one atom's removal didn't predict the measured activation energies of eight whole etches of Si and SiO₂, and missed our mark. Three of those, all by halogens or their atoms, had a stage for which no path to a stable product was found, and the other five were off by 0.8 eV on average (about 80%). RPBE has no dispersion term, so can put a state that dispersion binds, as it does a large adsorbed molecule, far too high. The methods' agreement is therefore also counted without it."}, {"for": ["Cl₂", "F₂", "HBr", "HCl", "HF", "H₂O", "MeOH"], "about": "Plane-wave PAW DFT on slabs in the DFT code, with no zero-point terms. A learned potential proposed the structures, r²SCAN+rVV10 converged them, and any other method is a single point on those. Where 17 saddles from the same search were set against experiments, mostly for small molecules on silicon and metals, r²SCAN+rVV10's energy from the gas was off by 0.38 eV on average (70% of their mean size), and too low in 16. Against seven measured activation energies of eliminations from silanes, halodisilanes and germanes in the gas, r²SCAN+rVV10 with zero-point terms was off by 0.18 eV on average (8%), and missed our mark on the changes between like reactions (0.28 eV off, or about 100% of their mean size). On those molecules ωB97M-V (7%) and CCSD(T) (5%) met our marks. The highest step of one atom's removal didn't predict the measured activation energies of eight whole etches of Si and SiO₂, and missed our mark. Three of those, all by halogens or their atoms, had a stage for which no path to a stable product was found, and the other five were off by 0.8 eV on average (about 80%). RPBE has no dispersion term, so can put a state that dispersion binds, as it does a large adsorbed molecule, far too high. The methods' agreement is therefore also counted without it. A value “on a cluster” is a hybrid's on the slab, corrected to the named method on a cluster that is cut from it, and so isn't independent of that hybrid's."}], "members": [{"member": "Br₂", "note": "Its value was withheld."}, {"member": "Cl₂", "note": "Its own record lists a doubt.", "r²SCAN+rVV10": 0.38, "CCSD(T) on a cluster": 0.76, "HSE06-D3(BJ)": 0.51, "rev-vdW-DF2": 0.35, "RPBE": 0.59, "ωB97M-V on a cluster": 0.78}, {"member": "F₂", "note": "No saddle was found. Its own record lists a doubt. A search for the etchant's first reaction there has a record of its own. Its path was found by leading the etchant in along one line, and a free one may react elsewhere first. Its molecule's second half binds only later, and may well land elsewhere.", "r²SCAN+rVV10": 0.14, "CCSD(T) on a cluster": 0.11, "HSE06-D3(BJ)": 0.12, "rev-vdW-DF2": 0.12, "RPBE": 0.0, "ωB97M-V": 0.11}, {"member": "HBr", "r²SCAN+rVV10": 1.19, "CCSD(T) on a cluster": 1.48, "HSE06-D3(BJ)": 1.24, "rev-vdW-DF2": 1.14, "RPBE": 1.46, "ωB97M-V": 1.4}, {"member": "HCl", "r²SCAN+rVV10": 1.32, "CCSD(T) on a cluster": 1.62, "HSE06-D3(BJ)": 1.39, "rev-vdW-DF2": 1.25, "RPBE": 1.57, "ωB97M-V": 1.52}, {"member": "HF", "r²SCAN+rVV10": 1.33, "CCSD(T) on a cluster": 1.65, "HSE06-D3(BJ)": 1.49, "rev-vdW-DF2": 1.26, "RPBE": 1.44, "ωB97M-V": 1.5}, {"member": "H₂O", "r²SCAN+rVV10": 1.49, "CCSD(T) on a cluster": 1.79, "HSE06-D3(BJ)": 1.6, "rev-vdW-DF2": 1.46, "RPBE": 1.77, "ωB97M-V": 1.67}, {"member": "H₂O₂", "note": "No path was found. A search for the etchant's first reaction there has a record of its own."}, {"member": "MeOH", "r²SCAN+rVV10": 1.46, "CCSD(T) on a cluster": 1.7, "HSE06-D3(BJ)": 1.53, "rev-vdW-DF2": 1.4, "RPBE": 1.84, "ωB97M-V": 1.63}], "agreement": {"margin": 0.03, "all methods but CCSD(T) on a cluster and RPBE and ωB97M-V on a cluster": {"on_each_member's_sign": {"agree": 7, "disagree": 0}, "on_each_pair's_order": {"agree": 19, "disagree": 0, "too_close_to_tell": 2}}, "all methods": {"on_each_member's_sign": {"agree": 6, "disagree": 0, "too_close_to_tell": 1}, "on_each_pair's_order": {"agree": 18, "disagree": 2, "too_close_to_tell": 1}}, "HSE06-D3(BJ) against r²SCAN+rVV10": {"on_each_member's_sign": {"agree": 7, "disagree": 0}, "on_each_pair's_order": {"agree": 19, "disagree": 0, "too_close_to_tell": 2}, "mean_difference": 0.0814, "mean_absolute_difference_as_percent_of_the_mean_size": 8.3, "mean_absolute_difference_in_changes_between_members_as_percent_of_their_mean_size": 11.7}, "rev-vdW-DF2 against r²SCAN+rVV10": {"on_each_member's_sign": {"agree": 7, "disagree": 0}, "on_each_pair's_order": {"agree": 19, "disagree": 0, "too_close_to_tell": 2}, "mean_difference": -0.0471, "mean_absolute_difference_as_percent_of_the_mean_size": 4.5, "mean_absolute_difference_in_changes_between_members_as_percent_of_their_mean_size": 4.1}, "ωB97M-V against r²SCAN+rVV10": {"on_each_member's_sign": {"agree": 6, "disagree": 0}, "on_each_pair's_order": {"agree": 13, "disagree": 0, "too_close_to_tell": 2}, "mean_difference": 0.15, "mean_absolute_difference_as_percent_of_the_mean_size": 13.9, "mean_absolute_difference_in_changes_between_members_as_percent_of_their_mean_size": 17.2}, "CCSD(T) on a cluster against r²SCAN+rVV10": {"on_each_member's_sign": {"agree": 7, "disagree": 0}, "on_each_pair's_order": {"agree": 19, "disagree": 0, "too_close_to_tell": 2}, "mean_difference": 0.257, "mean_absolute_difference_as_percent_of_the_mean_size": 25.4, "mean_absolute_difference_in_changes_between_members_as_percent_of_their_mean_size": 22.0}, "RPBE against r²SCAN+rVV10": {"on_each_member's_sign": {"agree": 6, "disagree": 0, "too_close_to_tell": 1}, "on_each_pair's_order": {"agree": 18, "disagree": 0, "too_close_to_tell": 3}, "mean_difference": 0.194, "mean_absolute_difference_as_percent_of_the_mean_size": 22.4, "mean_absolute_difference_in_changes_between_members_as_percent_of_their_mean_size": 30.9}}}, {"quantity": "the saddle's energy from the gas, in eV", "methods_and_checks": [{"for": ["Br₂", "H₂O₂"], "about": "Plane-wave PAW DFT on slabs in the DFT code, with no zero-point terms. A learned potential proposed the structures, r²SCAN+rVV10 converged them, and any other method is a single point on those. Where 17 saddles from the same search were set against experiments, mostly for small molecules on silicon and metals, r²SCAN+rVV10's energy from the gas was off by 0.38 eV on average (70% of their mean size), and too low in 16. Against seven measured activation energies of eliminations from silanes, halodisilanes and germanes in the gas, r²SCAN+rVV10 with zero-point terms was off by 0.18 eV on average (8%), and missed our mark on the changes between like reactions (0.28 eV off, or about 100% of their mean size). On those molecules ωB97M-V (7%) and CCSD(T) (5%) met our marks. The highest step of one atom's removal didn't predict the measured activation energies of eight whole etches of Si and SiO₂, and missed our mark. Three of those, all by halogens or their atoms, had a stage for which no path to a stable product was found, and the other five were off by 0.8 eV on average (about 80%). RPBE has no dispersion term, so can put a state that dispersion binds, as it does a large adsorbed molecule, far too high. The methods' agreement is therefore also counted without it."}, {"for": ["Cl₂", "F₂", "HBr", "HCl", "HF", "H₂O", "MeOH"], "about": "Plane-wave PAW DFT on slabs in the DFT code, with no zero-point terms. A learned potential proposed the structures, r²SCAN+rVV10 converged them, and any other method is a single point on those. Where 17 saddles from the same search were set against experiments, mostly for small molecules on silicon and metals, r²SCAN+rVV10's energy from the gas was off by 0.38 eV on average (70% of their mean size), and too low in 16. Against seven measured activation energies of eliminations from silanes, halodisilanes and germanes in the gas, r²SCAN+rVV10 with zero-point terms was off by 0.18 eV on average (8%), and missed our mark on the changes between like reactions (0.28 eV off, or about 100% of their mean size). On those molecules ωB97M-V (7%) and CCSD(T) (5%) met our marks. The highest step of one atom's removal didn't predict the measured activation energies of eight whole etches of Si and SiO₂, and missed our mark. Three of those, all by halogens or their atoms, had a stage for which no path to a stable product was found, and the other five were off by 0.8 eV on average (about 80%). RPBE has no dispersion term, so can put a state that dispersion binds, as it does a large adsorbed molecule, far too high. The methods' agreement is therefore also counted without it. A value “on a cluster” is a hybrid's on the slab, corrected to the named method on a cluster that is cut from it, and so isn't independent of that hybrid's."}], "members": [{"member": "Br₂", "note": "Only a part of the step has a saddle."}, {"member": "Cl₂", "note": "Its own record lists a doubt.", "r²SCAN+rVV10": 0.15, "CCSD(T) on a cluster": 0.61, "HSE06-D3(BJ)": 0.26, "rev-vdW-DF2": 0.1, "RPBE": 0.59, "ωB97M-V on a cluster": 0.63}, {"member": "F₂", "note": "A path with no barrier was found. A search for the etchant's first reaction there has a record of its own. Its path was found by leading the etchant in along one line, and a free one may react elsewhere first. Its molecule's second half binds only later, and may well land elsewhere."}, {"member": "HBr", "r²SCAN+rVV10": 1.06, "CCSD(T) on a cluster": 1.35, "HSE06-D3(BJ)": 1.04, "rev-vdW-DF2": 0.99, "RPBE": 1.46, "ωB97M-V": 1.28}, {"member": "HCl", "r²SCAN+rVV10": 1.2, "CCSD(T) on a cluster": 1.5, "HSE06-D3(BJ)": 1.23, "rev-vdW-DF2": 1.12, "RPBE": 1.57, "ωB97M-V": 1.4}, {"member": "HF", "r²SCAN+rVV10": 1.19, "CCSD(T) on a cluster": 1.55, "HSE06-D3(BJ)": 1.36, "rev-vdW-DF2": 1.13, "RPBE": 1.46, "ωB97M-V": 1.38}, {"member": "H₂O", "r²SCAN+rVV10": 1.39, "CCSD(T) on a cluster": 1.69, "HSE06-D3(BJ)": 1.47, "rev-vdW-DF2": 1.36, "RPBE": 1.77, "ωB97M-V": 1.57}, {"member": "H₂O₂", "note": "No path was found. A search for the etchant's first reaction there has a record of its own."}, {"member": "MeOH", "r²SCAN+rVV10": 1.27, "CCSD(T) on a cluster": 1.49, "HSE06-D3(BJ)": 1.34, "rev-vdW-DF2": 1.22, "RPBE": 1.84, "ωB97M-V": 1.41}], "agreement": {"margin": 0.03, "all methods but CCSD(T) on a cluster and RPBE and ωB97M-V on a cluster": {"on_each_member's_sign": {"agree": 6, "disagree": 0}, "on_each_pair's_order": {"agree": 12, "disagree": 0, "too_close_to_tell": 3}}, "all methods": {"on_each_member's_sign": {"agree": 6, "disagree": 0}, "on_each_pair's_order": {"agree": 10, "disagree": 3, "too_close_to_tell": 2}}, "HSE06-D3(BJ) against r²SCAN+rVV10": {"on_each_member's_sign": {"agree": 6, "disagree": 0}, "on_each_pair's_order": {"agree": 13, "disagree": 0, "too_close_to_tell": 2}, "mean_difference": 0.0733, "mean_absolute_difference_as_percent_of_the_mean_size": 7.7, "mean_absolute_difference_in_changes_between_members_as_percent_of_their_mean_size": 17.5}, "rev-vdW-DF2 against r²SCAN+rVV10": {"on_each_member's_sign": {"agree": 6, "disagree": 0}, "on_each_pair's_order": {"agree": 14, "disagree": 0, "too_close_to_tell": 1}, "mean_difference": -0.0567, "mean_absolute_difference_as_percent_of_the_mean_size": 5.4, "mean_absolute_difference_in_changes_between_members_as_percent_of_their_mean_size": 4.7}, "ωB97M-V against r²SCAN+rVV10": {"on_each_member's_sign": {"agree": 5, "disagree": 0}, "on_each_pair's_order": {"agree": 7, "disagree": 0, "too_close_to_tell": 3}, "mean_difference": 0.186, "mean_absolute_difference_as_percent_of_the_mean_size": 15.2, "mean_absolute_difference_in_changes_between_members_as_percent_of_their_mean_size": 24.3}, "CCSD(T) on a cluster against r²SCAN+rVV10": {"on_each_member's_sign": {"agree": 6, "disagree": 0}, "on_each_pair's_order": {"agree": 12, "disagree": 1, "too_close_to_tell": 2}, "mean_difference": 0.322, "mean_absolute_difference_as_percent_of_the_mean_size": 30.8, "mean_absolute_difference_in_changes_between_members_as_percent_of_their_mean_size": 20.6}, "RPBE against r²SCAN+rVV10": {"on_each_member's_sign": {"agree": 6, "disagree": 0}, "on_each_pair's_order": {"agree": 12, "disagree": 1, "too_close_to_tell": 2}, "mean_difference": 0.405, "mean_absolute_difference_as_percent_of_the_mean_size": 38.8, "mean_absolute_difference_in_changes_between_members_as_percent_of_their_mean_size": 25.3}}}, {"quantity": "the adsorption energy, in eV", "methods_and_checks": [{"for": ["Br₂"], "about": "Plane-wave PAW DFT on slabs in the DFT code, with no zero-point terms. A learned potential proposed the structures, r²SCAN+rVV10 converged them, and any other method is a single point on those. Where 17 saddles from the same search were set against experiments, mostly for small molecules on silicon and metals, r²SCAN+rVV10's energy from the gas was off by 0.38 eV on average (70% of their mean size), and too low in 16. Against seven measured activation energies of eliminations from silanes, halodisilanes and germanes in the gas, r²SCAN+rVV10 with zero-point terms was off by 0.18 eV on average (8%), and missed our mark on the changes between like reactions (0.28 eV off, or about 100% of their mean size). On those molecules ωB97M-V (7%) and CCSD(T) (5%) met our marks. The highest step of one atom's removal didn't predict the measured activation energies of eight whole etches of Si and SiO₂, and missed our mark. Three of those, all by halogens or their atoms, had a stage for which no path to a stable product was found, and the other five were off by 0.8 eV on average (about 80%). RPBE has no dispersion term, so can put a state that dispersion binds, as it does a large adsorbed molecule, far too high. The methods' agreement is therefore also counted without it."}, {"for": ["Cl₂", "HBr", "HCl", "HF", "H₂O", "MeOH"], "about": "Plane-wave PAW DFT on slabs in the DFT code, with no zero-point terms. A learned potential proposed the structures, r²SCAN+rVV10 converged them, and any other method is a single point on those. Where 17 saddles from the same search were set against experiments, mostly for small molecules on silicon and metals, r²SCAN+rVV10's energy from the gas was off by 0.38 eV on average (70% of their mean size), and too low in 16. Against seven measured activation energies of eliminations from silanes, halodisilanes and germanes in the gas, r²SCAN+rVV10 with zero-point terms was off by 0.18 eV on average (8%), and missed our mark on the changes between like reactions (0.28 eV off, or about 100% of their mean size). On those molecules ωB97M-V (7%) and CCSD(T) (5%) met our marks. The highest step of one atom's removal didn't predict the measured activation energies of eight whole etches of Si and SiO₂, and missed our mark. Three of those, all by halogens or their atoms, had a stage for which no path to a stable product was found, and the other five were off by 0.8 eV on average (about 80%). RPBE has no dispersion term, so can put a state that dispersion binds, as it does a large adsorbed molecule, far too high. The methods' agreement is therefore also counted without it. A value “on a cluster” is a hybrid's on the slab, corrected to the named method on a cluster that is cut from it, and so isn't independent of that hybrid's."}], "members": [{"member": "Br₂", "note": "Its own record lists a doubt.", "r²SCAN+rVV10": -0.32, "HSE06-D3(BJ)": -0.37, "rev-vdW-DF2": -0.34, "RPBE": 0.14}, {"member": "Cl₂", "note": "Its own record lists a doubt.", "r²SCAN+rVV10": -0.23, "CCSD(T) on a cluster": -0.16, "HSE06-D3(BJ)": -0.24, "rev-vdW-DF2": -0.25, "RPBE": 0.15, "ωB97M-V on a cluster": -0.15}, {"member": "HBr", "r²SCAN+rVV10": -0.12, "CCSD(T) on a cluster": -0.13, "HSE06-D3(BJ)": -0.2, "rev-vdW-DF2": -0.14, "RPBE": 0.05, "ωB97M-V": -0.12}, {"member": "HCl", "r²SCAN+rVV10": -0.12, "CCSD(T) on a cluster": -0.12, "HSE06-D3(BJ)": -0.17, "rev-vdW-DF2": -0.13, "RPBE": 0.05, "ωB97M-V": -0.12}, {"member": "HF", "r²SCAN+rVV10": -0.14, "CCSD(T) on a cluster": -0.1, "HSE06-D3(BJ)": -0.13, "rev-vdW-DF2": -0.13, "RPBE": 0.03, "ωB97M-V": -0.11}, {"member": "H₂O", "r²SCAN+rVV10": -0.11, "CCSD(T) on a cluster": -0.11, "HSE06-D3(BJ)": -0.12, "rev-vdW-DF2": -0.1, "RPBE": 0.05, "ωB97M-V": -0.11}, {"member": "MeOH", "r²SCAN+rVV10": -0.19, "CCSD(T) on a cluster": -0.21, "HSE06-D3(BJ)": -0.19, "rev-vdW-DF2": -0.17, "RPBE": 0.15, "ωB97M-V": -0.21}], "agreement": {"margin": 0.03, "all methods but RPBE and CCSD(T) on a cluster and ωB97M-V on a cluster": {"on_each_member's_sign": {"agree": 7, "disagree": 0}, "on_each_pair's_order": {"agree": 13, "disagree": 0, "too_close_to_tell": 8}}, "all methods": {"on_each_member's_sign": {"agree": 0, "disagree": 6, "too_close_to_tell": 1}, "on_each_pair's_order": {"agree": 0, "disagree": 13, "too_close_to_tell": 8}}, "HSE06-D3(BJ) against r²SCAN+rVV10": {"on_each_member's_sign": {"agree": 7, "disagree": 0}, "on_each_pair's_order": {"agree": 13, "disagree": 0, "too_close_to_tell": 8}, "mean_difference": -0.0271, "mean_absolute_difference_as_percent_of_the_mean_size": 17.1, "mean_absolute_difference_in_changes_between_members_as_percent_of_their_mean_size": 44.6}, "rev-vdW-DF2 against r²SCAN+rVV10": {"on_each_member's_sign": {"agree": 7, "disagree": 0}, "on_each_pair's_order": {"agree": 14, "disagree": 0, "too_close_to_tell": 7}, "mean_difference": -0.00429, "mean_absolute_difference_as_percent_of_the_mean_size": 8.9, "mean_absolute_difference_in_changes_between_members_as_percent_of_their_mean_size": 22.8}, "ωB97M-V against r²SCAN+rVV10": {"on_each_member's_sign": {"agree": 5, "disagree": 0}, "on_each_pair's_order": {"agree": 4, "disagree": 0, "too_close_to_tell": 6}, "mean_difference": 0.002, "mean_absolute_difference_as_percent_of_the_mean_size": 7.4, "mean_absolute_difference_in_changes_between_members_as_percent_of_their_mean_size": 55.6}, "RPBE against r²SCAN+rVV10": {"on_each_member's_sign": {"agree": 0, "disagree": 6, "too_close_to_tell": 1}, "on_each_pair's_order": {"agree": 0, "disagree": 12, "too_close_to_tell": 9}, "mean_difference": 0.264, "mean_absolute_difference_as_percent_of_the_mean_size": 150.4, "mean_absolute_difference_in_changes_between_members_as_percent_of_their_mean_size": 162.0}, "CCSD(T) on a cluster against r²SCAN+rVV10": {"on_each_member's_sign": {"agree": 6, "disagree": 0}, "on_each_pair's_order": {"agree": 7, "disagree": 1, "too_close_to_tell": 7}, "mean_difference": 0.0133, "mean_absolute_difference_as_percent_of_the_mean_size": 15.4, "mean_absolute_difference_in_changes_between_members_as_percent_of_their_mean_size": 72.3}}}, {"quantity": "the reaction energy, in eV", "methods_and_checks": [{"for": ["Br₂", "H₂O₂"], "about": "Plane-wave PAW DFT on slabs in the DFT code, with no zero-point terms. A learned potential proposed the structures, r²SCAN+rVV10 converged them, and any other method is a single point on those. Where 17 saddles from the same search were set against experiments, mostly for small molecules on silicon and metals, r²SCAN+rVV10's energy from the gas was off by 0.38 eV on average (70% of their mean size), and too low in 16. Against seven measured activation energies of eliminations from silanes, halodisilanes and germanes in the gas, r²SCAN+rVV10 with zero-point terms was off by 0.18 eV on average (8%), and missed our mark on the changes between like reactions (0.28 eV off, or about 100% of their mean size). On those molecules ωB97M-V (7%) and CCSD(T) (5%) met our marks. The highest step of one atom's removal didn't predict the measured activation energies of eight whole etches of Si and SiO₂, and missed our mark. Three of those, all by halogens or their atoms, had a stage for which no path to a stable product was found, and the other five were off by 0.8 eV on average (about 80%). RPBE has no dispersion term, so can put a state that dispersion binds, as it does a large adsorbed molecule, far too high. The methods' agreement is therefore also counted without it."}, {"for": ["Cl₂", "F₂", "HBr", "HCl", "HF", "H₂O", "MeOH"], "about": "Plane-wave PAW DFT on slabs in the DFT code, with no zero-point terms. A learned potential proposed the structures, r²SCAN+rVV10 converged them, and any other method is a single point on those. Where 17 saddles from the same search were set against experiments, mostly for small molecules on silicon and metals, r²SCAN+rVV10's energy from the gas was off by 0.38 eV on average (70% of their mean size), and too low in 16. Against seven measured activation energies of eliminations from silanes, halodisilanes and germanes in the gas, r²SCAN+rVV10 with zero-point terms was off by 0.18 eV on average (8%), and missed our mark on the changes between like reactions (0.28 eV off, or about 100% of their mean size). On those molecules ωB97M-V (7%) and CCSD(T) (5%) met our marks. The highest step of one atom's removal didn't predict the measured activation energies of eight whole etches of Si and SiO₂, and missed our mark. Three of those, all by halogens or their atoms, had a stage for which no path to a stable product was found, and the other five were off by 0.8 eV on average (about 80%). RPBE has no dispersion term, so can put a state that dispersion binds, as it does a large adsorbed molecule, far too high. The methods' agreement is therefore also counted without it. A value “on a cluster” is a hybrid's on the slab, corrected to the named method on a cluster that is cut from it, and so isn't independent of that hybrid's."}], "members": [{"member": "Br₂", "note": "Its own record lists a doubt. It's to the lowest product found.", "r²SCAN+rVV10": -2.01, "HSE06-D3(BJ)": -2.05, "rev-vdW-DF2": -1.85, "RPBE": -1.65}, {"member": "Cl₂", "note": "Its own record lists a doubt.", "r²SCAN+rVV10": -2.8, "CCSD(T) on a cluster": -2.82, "HSE06-D3(BJ)": -2.8, "rev-vdW-DF2": -2.61, "RPBE": -2.46, "ωB97M-V on a cluster": -2.82}, {"member": "F₂", "note": "Its own record lists a doubt. A search for the etchant's first reaction there has a record of its own.", "r²SCAN+rVV10": -6.65, "CCSD(T) on a cluster": -6.75, "HSE06-D3(BJ)": -6.66, "rev-vdW-DF2": -6.41, "RPBE": -6.25, "ωB97M-V": -6.72}, {"member": "HBr", "r²SCAN+rVV10": -0.96, "CCSD(T) on a cluster": -0.92, "HSE06-D3(BJ)": -0.98, "rev-vdW-DF2": -0.96, "RPBE": -0.69, "ωB97M-V": -0.93}, {"member": "HCl", "r²SCAN+rVV10": -0.88, "CCSD(T) on a cluster": -0.81, "HSE06-D3(BJ)": -0.85, "rev-vdW-DF2": -0.88, "RPBE": -0.65, "ωB97M-V": -0.84}, {"member": "HF", "r²SCAN+rVV10": -1.02, "CCSD(T) on a cluster": -0.91, "HSE06-D3(BJ)": -0.84, "rev-vdW-DF2": -0.98, "RPBE": -0.85, "ωB97M-V": -0.94}, {"member": "H₂O", "r²SCAN+rVV10": -0.61, "CCSD(T) on a cluster": -0.53, "HSE06-D3(BJ)": -0.46, "rev-vdW-DF2": -0.59, "RPBE": -0.38, "ωB97M-V": -0.54}, {"member": "H₂O₂", "note": "Its own record lists a doubt. A search for the etchant's first reaction there has a record of its own.", "r²SCAN+rVV10": -4.24, "HSE06-D3(BJ)": -4.21, "rev-vdW-DF2": -4.03, "RPBE": -3.87, "ωB97M-V": -4.27}, {"member": "MeOH", "r²SCAN+rVV10": -0.7, "CCSD(T) on a cluster": -0.68, "HSE06-D3(BJ)": -0.59, "rev-vdW-DF2": -0.7, "RPBE": -0.3, "ωB97M-V": -0.67}], "agreement": {"margin": 0.03, "all methods but RPBE and CCSD(T) on a cluster and ωB97M-V on a cluster": {"on_each_member's_sign": {"agree": 9, "disagree": 0}, "on_each_pair's_order": {"agree": 34, "disagree": 1, "too_close_to_tell": 1}}, "all methods": {"on_each_member's_sign": {"agree": 9, "disagree": 0}, "on_each_pair's_order": {"agree": 33, "disagree": 2, "too_close_to_tell": 1}}, "HSE06-D3(BJ) against r²SCAN+rVV10": {"on_each_member's_sign": {"agree": 9, "disagree": 0}, "on_each_pair's_order": {"agree": 34, "disagree": 1, "too_close_to_tell": 1}, "mean_difference": 0.0478, "mean_absolute_difference_as_percent_of_the_mean_size": 2.9, "mean_absolute_difference_in_changes_between_members_as_percent_of_their_mean_size": 4.2}, "rev-vdW-DF2 against r²SCAN+rVV10": {"on_each_member's_sign": {"agree": 9, "disagree": 0}, "on_each_pair's_order": {"agree": 35, "disagree": 0, "too_close_to_tell": 1}, "mean_difference": 0.0956, "mean_absolute_difference_as_percent_of_the_mean_size": 4.3, "mean_absolute_difference_in_changes_between_members_as_percent_of_their_mean_size": 5.3}, "ωB97M-V against r²SCAN+rVV10": {"on_each_member's_sign": {"agree": 7, "disagree": 0}, "on_each_pair's_order": {"agree": 20, "disagree": 0, "too_close_to_tell": 1}, "mean_difference": 0.0214, "mean_absolute_difference_as_percent_of_the_mean_size": 2.3, "mean_absolute_difference_in_changes_between_members_as_percent_of_their_mean_size": 2.6}, "RPBE against r²SCAN+rVV10": {"on_each_member's_sign": {"agree": 9, "disagree": 0}, "on_each_pair's_order": {"agree": 35, "disagree": 1}, "mean_difference": 0.308, "mean_absolute_difference_as_percent_of_the_mean_size": 13.9, "mean_absolute_difference_in_changes_between_members_as_percent_of_their_mean_size": 4.5}, "CCSD(T) on a cluster against r²SCAN+rVV10": {"on_each_member's_sign": {"agree": 7, "disagree": 0}, "on_each_pair's_order": {"agree": 20, "disagree": 0, "too_close_to_tell": 1}, "mean_difference": 0.0286, "mean_absolute_difference_as_percent_of_the_mean_size": 3.2, "mean_absolute_difference_in_changes_between_members_as_percent_of_their_mean_size": 3.9}}}]}